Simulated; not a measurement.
{"formula": "ZrSb", "space_group": "P6_3/mmc", "property": "optical response and colour of a metal", "method": {"name": "r²SCAN+rVV10", "program": "dft", "known_error": "In our tests on 21 metals, its reflectance near 633 nm missed the measured one by 4 percentage points in the median, but by 19 to 28 in copper, TiN and AuAl₂, and in an earlier test by 38 in VN."}, "notes": ["The spectrum is that of independent particles, without local fields or spin–orbit coupling. The free electrons' damping isn't calculated, but taken as 0.1 eV. The transitions between bands are smeared by 0.1 eV, and their lifetimes, which would smooth peaks and dips, are left out.", "A reflectance is a flat surface's at normal incidence, and the colour is that of its mirror reflection in daylight. They and ε are means over polarisations. The film is free-standing and has that mean ε, and the sunlight is AM1.5G. The sphere is far smaller than the wavelength, and a value for a range is a mean over photon energy. The dip is the lowest clear local minimum from 390 to 750 nm, and its place is only rough.", "The lowest plasmon is taken as the first energy at which ε₁ rises through zero with an ε₂ under 2, or under 5 if that zero is sharp. The strongest peak of energy loss can lie far higher. Over 8 eV ε₁ often grazes zero, so the plasmon can be many eV wide, and another zero could have counted. Its energy hasn't been tested against measurement."], "values": {"unscreened_plasma_energy_of_free_electrons_eV": 2.54, "least_unscreened_plasma_energy_over_polarisations_eV": 2.09, "polarisation_of_plasmon_and_onset": "across c", "lowest_plasmon_eV": 16.66, "interband_onset_eV": null, "reflectance_percent": {"450 nm": 43, "550 nm": 42, "633 nm": 45, "650 nm": 47}, "permittivity_at_633_nm": {"ε1": 1.9, "ε2": 14}, "dip_in_reflectance": {"wavelength_nm": 410, "reflectance_percent": 42}, "interband_ε2": {"0.5 eV": 45, "0.75 eV": 39, "1 eV": 36, "1.25 eV": 30, "1.5 eV": 22, "2 eV": 13, "3 eV": 13, "5 eV": 9.7}, "colour_CIELAB": {"L*": 72, "a*": 2, "b*": 0, "C*": 2}, "sunlight_absorbed_by_an_opaque_piece_percent": 48, "daylight_through_a_10_nm_film_percent": 33, "width_of_hyperbolic_range_eV": 0.0, "absorption_of_a_small_sphere_in_water_um2_per_um3": {"400 to 700 nm": 15, "700 to 1350 nm": 5.9}, "mean_interband_ε2_from_800_to_2500_nm": 34}, "structure": {"cell": {"a": 4.106, "c": 13.561}, "sites": [["Zr", "4f", "1/3", "2/3", 0.6179], ["Sb", "2a", 0, 0, 0], ["Sb", "2c", "1/3", "2/3", 0.25]], "relaxed_in": "r²SCAN+rVV10", "starting_structure": "a calculated one from the Open Quantum Materials Database"}, "ground_state": {"method": "r²SCAN+rVV10", "program": "dft", "energy_above_hull_meV_per_atom": 32, "magnetic_order": "none"}, "notes_on_the_results": {"notes": ["The free electrons' plasma energy is 2.54 eV (2.7 across c and 2.1 along c). The plasmon is given for light polarised across c, where the crystal conducts best. That polarisation's ε₁ first rises through zero at 0.53 eV, but with an ε₂ of 42 that is too damped to count as a plasmon. The lowest zero that is sharp, or has little loss, is the plasmon at 16.66 eV.", "For light polarised across c, the ε₂ of the transitions between bands is already over 1 at 0.3 eV, the lowest energy that is looked at, so no onset is given. A clear window, in which it stays under 1 just above the plasmon, is looked for only where the plasmon lies under 5 eV.", "At 633 nm, by axis, ε is 4.1 + 13i across c and −2.6 + 15i along c. Depending on the polarisation, it reflects 42% across c and 53% along c, a contrast of 11 points.", "The absorption of a small sphere of it in water has no strong, clear peak between 0.5 and 5 eV, but rises to 51 μm² per μm³ by 5 eV. The sphere's plasmon needs ε₁ near −3.5 and a small ε₂.", "From 1.14 eV to 2.21 eV, ε₁ is negative for one polarisation and positive for another, and that is the widest of several such stretches. But to count as hyperbolic it has to be larger in size than ε₂ in both, and no such range is 0.05 eV wide. Within that stretch it comes nearest at 1.86 eV, where ε is 3.4 + 13i across c and −4.1 + 16i along c.", "The remaining notes are on the crystal's structure and ground state.", "The crystal lies 32 meV per atom above another structure of this formula, one from the Materials Project in space group Cmcm."]}, "run_times": {"this_property": ["r²SCAN+rVV10 single point with independent-particle optics (8 atoms, 484 k-points, 132 bands, k·p interpolation between the k-points): 2.2 min on 4 vCPUs (Intel Xeon)."]}}